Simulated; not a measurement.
{"formula": "Ba2HfSe4", "space_group": "P2_1/m", "property": "refractive index and optical absorption", "method": {"name": "r²SCAN+rVV10 by independent particles, moved to HSE06's gap, without excitons, local fields, phonons or spin–orbit coupling", "program": "dft", "known_error": "In our tests on 54 crystals with direct gaps over 1.2 eV, it missed the refractive index measured below the gap by 3% on average, while Abbe numbers were about a quarter too high, and absorption near the edge was often only half the measured."}, "notes": ["The onsets share the error of HSE06's gap. In our tests on 150 semiconductors to which it gave 1 to 4 eV, HSE06 missed the measured gap by 0.3 eV on average, and was up to about 1 eV too narrow in ionic ones.", "Coordinates of k are in the reciprocal axes of the conventional cell.", "The remaining notes are on the crystal's structure and ground state.", "The gap in r²SCAN+rVV10 is typically 20 to 30% too narrow, by our tests."], "caution": "The crystal's structure or ground state is in some doubt; see the notes after the results.", "values": {"refractive_index_at_long_wavelengths": 2.32, "electronic_permittivity": 5.38, "refractive_index_at_589_nm": 2.47, "refractive_index_at_589_nm_by_polarisation": {"at 6° from c": 2.46, "along b": 2.46, "nearly perpendicular to the bc plane": 2.48}, "birefringence_at_long_wavelengths": 0.025, "birefringence_at_589_nm": 0.025, "abbe_number": 11, "onset_of_direct_absorption_at_1_per_μm_eV": 3.29, "onset_above_band_gap_eV": 0.39, "onset_of_direct_absorption_at_10_per_μm_eV": 3.69, "direct_absorption_at_589_nm_per_μm": 0, "efficiency_of_an_ideal_solar_cell_0.5_μm_thick_by_direct_absorption_percent": 3.2}, "structure": {"cell": {"a": 7.367, "b": 7.2, "c": 9.176, "beta": 108.83}, "sites": [["Ba", "2e", 0.212, 0.25, 0.0484], ["Ba", "2e", 0.2752, 0.25, 0.5697], ["Hf", "2e", 0.7747, 0.25, 0.2019], ["Se", "2e", 0.5729, 0.25, 0.3737], ["Se", "2e", 0.5978, 0.25, 0.9204], ["Se", "4f", -0.0067, 0.0111, 0.7336]], "relaxed_in": "r²SCAN+rVV10", "starting_structure": "a calculated one from the Alexandria database"}, "ground_state": {"method": "r²SCAN+rVV10", "program": "dft", "energy_above_hull_meV_per_atom": 86, "magnetic_order": "none"}, "notes_on_the_results": {"notes": ["Every transition is moved up by 0.46 eV, which makes the least direct gap 2.89 eV, as in HSE06. That is also its band gap.", "The transition across r²SCAN+rVV10's least direct gap, at the zone-boundary point k = (0.5, 0, 0), is forbidden or nearly so: its Kane energy 2|p|²/m is under 0.01 eV. The first transition at that point whose mean Kane energy is 1 eV or more lies 0.83 eV higher.", "Direct absorption that is under 1 per μm, but can still matter in a thick piece, begins at the least direct gap of 2.89 eV.", "Some polarisation reaches 1 per μm at 2.99 eV, and at 3.56 eV all of them do, a spread of 0.57 eV. The first polarisation lies along b and the last at 37° from a, 90° apart.", "Up to 10 eV, the mean ε₂, smoothed by 0.1 eV, has peaks of 7.5 at 4.2 eV and 6.8 at 7.3 eV.", "Sunlight (AM1.5G) offers 2.5 mA/cm² above the band gap of 2.89 eV, of which a film 500 nm thick on a mirror, with no reflection at its front, absorbs 1.3. With only the radiative loss of a perfect absorber with that gap, a film's efficiency would be 3.2%.", "The remaining notes are on the crystal's structure and ground state.", "Another structure of this formula, one built by analogy with a form of Ba₂HfS₄, in space group I4/mmm, lies 46 meV per atom below the crystal."]}, "run_times": {"this_property": ["HSE06 single point with band energies (14 atoms, 24 k-points, bands at 3 k-points): 40 s on 16 vCPUs (Intel Xeon).", "r²SCAN+rVV10 single point with independent-particle optics (14 atoms, 36 k-points, 18-point k-mesh for the optics, 220 bands, k·p interpolation between the k-points): 2.5 min on 4 vCPUs (Intel Xeon).", "r²SCAN+rVV10 single point with independent-particle optics (14 atoms, 36 k-points, 1 k-point for the optics, 58 empty bands): 85 s on 4 vCPUs (Intel Xeon).", "Together these used 26 vCPU-minutes."]}}